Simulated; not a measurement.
{"formula": "Pd4Se", "space_group": "Fdd2", "property": "orbital make-up of the electronic states", "method": {"name": "r²SCAN, with Löwdin's projections of the states", "program": "our DFT code", "known_error": "In our tests on 61 crystals, our DFT code and VASP agreed within 0.05 eV on a centre and 1 point on a share nine times in ten, but another choice of orbitals often changes a share by 10 to 60% of itself, and typically moves a centre by 0.1 eV, or by 0.3 for an early metal's d and 0.7 for a metal's p."}, "notes": ["Our DFT code projects the states on free atoms' orbitals, made orthogonal by Löwdin's method, and our own script averages over energy, so counts and shares are approximate.", "A shell's centre is the mean energy of the middle 80% of its filled states, over all its element's atoms, and its marks are the means around their 10% and 90% points. Its count includes its share of the bonds, so a formally empty shell has one too.", "Energies are from the Fermi level, and states are counted down to −12 eV, or −17 for Se 4p. A shell may have gaps between its marks, so its centre is a mean and needn't be a level. Weight in a distant band can pull a mark far out, and the centre too.", "Densities of states are of both spins, and are converged to about 5%, except beside narrow peaks and in dips. Those at the Fermi level are averaged over about 0.1 eV, so beside a steep edge they take in its tail.", "The rest of the states lies in shells that aren't named, such as most elements' outer s, or in no orbital, as between the atoms. Most metals' empty p shells aren't projected on, so their neighbours' counts and shares take in part of that weight.", "These states are calculated without spin–orbit coupling, which would split Se 4p."], "values": {"filled_shells": {"Pd 4d": {"electrons_per_atom": 9.3, "centre_eV": -2.53, "lower_mark_eV": -4.6, "upper_mark_eV": -0.8}, "Se 4p": {"electrons_per_atom": 4.1, "centre_eV": -5.77, "lower_mark_eV": -7.0, "upper_mark_eV": -1.4}}, "states_at_the_fermi_level_per_eV_per_atom": 0.5, "mean_states_per_eV_per_atom_in_ranges_from_the_fermi_level": {"−1.5 to 0 eV": 1.45, "−0.3 to 0 eV": 0.65, "0 to 0.3 eV": 0.53, "0 to 1.5 eV": 0.39}, "shares_at_the_fermi_level_percent": {"Pd 4d": 67, "Se 4p": 20, "the rest": 12}, "states_at_the_fermi_level_per_eV_per_atom_of_its_element": {"Pd 4d": 0.42, "Se 4p": 0.51}}, "structure": {"cell": {"a": 9.973, "b": 11.81, "c": 5.425}, "sites": [["Pd", "16b", 0.0716, 0.1189, 0], ["Pd", "16b", 0.0917, 0.1851, 0.5], ["Se", "8a", 0, 0, 0.6104]], "relaxed_in": "r²SCAN", "starting_structure": "a calculated one from the Alexandria database"}, "ground_state": {"method": "r²SCAN", "program": "our DFT code", "energy_above_hull_meV_per_atom": 83, "magnetic_order": "none"}, "notes_on_the_results": {"notes": ["Within 1.5 eV of the Fermi level the density of states, per eV and atom and averaged over about 0.1 eV, is highest (2.21) at −1.35 eV. Within 1.5 eV of the Fermi level it is lowest (0.19) at +0.80 eV.", "The remaining notes are on the crystal's structure and ground state.", "The crystal lies 83 meV per atom above another structure of this formula, one from the Materials Project in space group P-42_1c."]}, "run_times": {"this_property": ["Our DFT code, r²SCAN single point with density of states (10 atoms, 8×8×8 k-mesh, 15×15×15 k-mesh for the density of states): 82 s on 16 vCPUs (AMD EPYC)."]}}